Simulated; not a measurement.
{"formula": "Ti3Cu5", "space_group": "Fmmm", "property": "plasma frequency and Fermi velocity", "method": {"name": "r²SCAN", "program": "The DFT code and BoltzTraP2 26.3.1", "known_error": "In our tests on 28 metals, its plasma frequencies missed the measured ones by 13% in the median and were mostly too high, most of all in the magnets Fe and FeSn, at 1.7 and 2.6 times the measured."}, "notes": ["BoltzTraP2 interpolated the bands from 779 irreducible k-points. The sums over the Fermi surface are at 300 K, without spin–orbit coupling. The plasma frequency is Drude's, unscreened. All electrons are taken to have one mean free path λ, which isn't calculated. Correlations that make electrons heavier are left out.", "These are the figures of the magnetic order that is given, and can change much with that order.", "The remaining notes are on the crystal's structure and ground state.", "r²SCAN can give a metal moments that are too large, or that the real one lacks, and can choose the wrong order."], "caution": "The crystal's structure or ground state is in some doubt; see the notes after the results.", "values": {"plasma_frequency_eV": 3.44, "rms_fermi_velocity_1e5_m_per_s": 2.89, "resistivity_times_mean_free_path_1e-16_ohm_m2": 13.7, "lowest_plasma_frequency_eV": 2.81, "highest_plasma_frequency_eV": 3.78, "resistivity_times_mean_free_path_along_best_axis_1e-16_ohm_m2": 12.1, "resistivity_times_mean_free_path_along_worst_axis_1e-16_ohm_m2": 18.2, "spin_polarisation_of_current_percent": -26}, "structure": {"cell": {"a": 5.554, "b": 6.742, "c": 11.563}, "sites": [["Ti", "4a", 0, 0, 0], ["Ti", "8i", 0, 0, 0.2623], ["Cu", "4b", 0, 0, 0.5], ["Cu", "16j", 0.25, 0.25, 0.118]], "relaxed_in": "r²SCAN", "starting_structure": "a calculated one from the Alexandria database"}, "ground_state": {"method": "r²SCAN", "program": "dft", "energy_above_hull_meV_per_atom": 85, "magnetic_order": "ferromagnetic"}, "notes_on_the_results": {"notes": ["The plasma frequency is 3.78 eV along c, 3.64 along a and 2.81 along b, with a root mean square of 3.44.", "The resistivity times λ is 12.1 × 10⁻¹⁶ Ω m² along a, 12.2 along c and 18.2 along b, with a harmonic mean of 13.7.", "The mean plasma frequency is 2.09 eV for the majority spin and 2.73 eV for the minority spin, which add in squares. In these sums the two spins have 0.41 and 0.32 states per eV and atom, with root-mean-square velocities of 2.35 and 3.47 × 10⁵ m/s. With one relaxation time, the current's spin polarisation is 26%, in favour of the minority spin.", "The remaining notes are on the crystal's structure and ground state.", "Another structure of this formula, one from Alexandria in space group P4/mmm, lies 58 meV per atom below the crystal."]}, "run_times": {"this_property": ["r²SCAN single point with band energies, 6 runs (8 atoms, 1,080 k-points, spin-polarised): from 17 s to 49 s (both of those: bands at 320 k-points) on 16 vCPUs, summing to 3.5 min.", "BoltzTraP2, band interpolation and Boltzmann transport, 3 runs (8 atoms): from 6 s (10 bands, 129 irreducible k-points) to 10 s (11 bands, 779 irreducible k-points) on 4 vCPUs (Intel Xeon), summing to 22 s.", "Together these used 57 vCPU-minutes."]}}